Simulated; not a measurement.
{"formula": "La3BeSbS7", "space_group": "P6_3", "property": "band gap under pressure", "method": {"name": "r²SCAN, from cells of slightly less and more volume with the shape and atoms relaxed, at 0 K", "program": "dft", "known_error": "In our tests of r²SCAN on nine mostly stiff crystals without moments, the gap's dE/d ln V was on average 1.0 eV from the measured one and its dE/dP 7 meV per GPa, though a soft crystal's error per GPa can be many times that."}, "notes": ["The slopes leave out spin–orbit coupling, which can change them.", "The remaining notes are on the crystal's structure and ground state.", "The gap in r²SCAN is typically 20 to 30% too narrow, by our tests."], "values": {"gap_slope_with_pressure_meV_per_GPa": -100, "gap_slope_with_log_volume_eV": 4.62, "least_direct_gap_slope_with_log_volume_eV": 4.62, "hydrostatic_bulk_modulus_GPa": 46.1}, "structure": {"cell": {"a": 10.232, "c": 6.36}, "sites": [["La", "6c", 0.143, 0.3977, 0], ["Be", "2b", "1/3", "2/3", 0.4124], ["Sb", "2a", 0, 0, 0.2383], ["S", "2b", "1/3", "2/3", 0.7576], ["S", "6c", 0.0973, 0.2521, 0.5632], ["S", "6c", 0.1142, 0.5917, 0.2822]], "relaxed_in": "r²SCAN", "starting_structure": "a calculated one from the Materials Project"}, "ground_state": {"method": "r²SCAN", "program": "dft", "energy_above_hull_meV_per_atom": 96, "band_gap_eV": 1.78, "band_gap_with_spin_orbit_eV": 1.76, "magnetic_order": "none"}, "notes_on_the_results": {"notes": ["With 2% less and more volume (steps of 0.02 in ln V), and the shape and atoms relaxed, the pressure changes by +0.97 and −0.87 GPa, which is a bulk modulus of 46.1 GPa. Each 1% of volume changes a by 0.25% and c by 0.50%.", "The r²SCAN gap changes by −92 meV when squeezed and by +92 meV when stretched, so dE/d ln V is 4.62 eV and dE/dP is −100.2 meV per GPa.", "The gap stays direct, so the least direct gap has nearly the same slope."]}, "run_times": {"this_property": ["r²SCAN relaxation in a fixed cell, 7 runs (24 atoms, 96 k-points): from 22 s (3 steps) to 41 s (5 steps) on 16 vCPUs (AMD EPYC), summing to 3.7 min.", "r²SCAN single point with band energies, 3 runs (24 atoms, 36 k-points, bands at 33 k-points): 19 to 26 s each on 16 vCPUs (AMD EPYC), summing to 69 s.", "Together these used 77 vCPU-minutes."]}}